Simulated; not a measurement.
{"title": "On GaF₃(01-12) with one added GaF₃ unit, one Ga atom takes 3 NMe₂ in exchange for the surface's halide", "sort": "ligand exchange", "process": "A model of a step in thermal atomic layer etching. Materials and reagents are varied systematically, so this pair needn't be a known or workable etch.", "surface": "GaF₃(01-12) with one added GaF₃ unit. The reacting atom is the added Ga. It starts with 6 F as neighbours, of which 1 F is terminal.", "notation": "Each energy is that of its equation's right side less the left, so it's negative where energy is released. What isn't in square brackets is a gas. NMe₂ is dimethylamide.", "series": [{"series": "On fluorides and fluorinated surfaces, a metal atom takes 3 NMe₂ in exchange for the surface's halide", "what_changes": "the surface", "here": "GaF₃(01-12) with one added GaF₃ unit"}, {"series": "On surfaces of GaF₃, a metal atom takes 3 NMe₂ in exchange for the surface's halide", "what_changes": "the face or the site", "here": "GaF₃(01-12) with one added GaF₃ unit"}, {"series": "On GaF₃(01-12) with one added GaF₃ unit, one Ga atom takes 3 of an anionic ligand in exchange for the surface's halide", "what_changes": "the ligand", "here": "NMe₂"}, {"series": "On GaF₃(01-12) with one added GaF₃ unit, one Ga atom takes one NMe₂ after another", "what_changes": "their number", "here": 3}, {"series": "On fluorides and fluorinated surfaces, a metal atom takes as many NMe₂ as its valence", "what_changes": "the surface", "here": "GaF₃(01-12) with one added GaF₃ unit"}], "method": {"slab": "The slab was cut from the crystal, at r²SCAN+rVV10's lattice, as a stoichiometric and nonpolar one whose ending the learned potential PET-MAD chose. Both its sides were relaxed in r²SCAN+rVV10 before its lowest atoms were held. One formula unit was then put on top, in the lowest place that the potential found, as a model of a rough surface. For this record DFT relaxed all but the 56 held atoms of the slab's 196 (Ga₄₉F₁₄₇), in a periodic cell of 14.21 by 14.21 Å at 86° (2.01 nm²) that is 32.5 Å high.", "dft": "Plane-wave PAW DFT in our DFT code, with a cutoff of 570 eV (around which the plane waves fade out), the Γ point alone, Gaussian smearing of 0.02 eV and a dipole correction. Each gas is one molecule in a box, at the same cutoff. Structures were converged on r²SCAN+rVV10's own forces, to 0.03 eV/Å unless a doubt says otherwise, by our optimiser, in which a learned potential only chooses the next point. Each energy is then a single point with a search for lower electronic states, magnetic ones included. The values in HSE06-D3(BJ), rev-vdW-DF2, RPBE and ωB97M-V are such single points on r²SCAN+rVV10's structures, and not those methods' own minima or saddles. RPBE has no dispersion term, so can put a state that dispersion binds, as it does a large adsorbed molecule, far too high.", "search": "Each changed surface was searched with the potential PET-MAD-S 1.6, learned from r²SCAN without spin, with D3(BJ) added, in 432 to 480 relaxations from random starts, short hot dynamics, ligands placed anew and hops of anions. Only forms in which every ligand is whole and bonded to the reacting atom, and no other metal atom has moved by over 1.6 Å, were counted. Those counts include a deeper search, from new starts and with more moves of anions, for the surface with 2 NMe₂ on its Ga atom and 2 F fewer, the surface with 3 NMe₂ on its Ga atom and 3 F fewer and the surface without its Ga atom and 3 F. The vacancy was also searched without the limit on moves, which gained 0.1 eV at most. Molecules' shapes and spins were searched with the learned potential OrbMol-v2. DFT relaxed the lowest one or few of each, and its own lowest is given. A lower form may exist.", "crystal": "The bulk crystal is GaF₃ in the space group R-3c, relaxed in r²SCAN+rVV10, with a 5×5×5 mesh of k-points."}, "known_errors": ["This sort missed our check against the temperatures at which chlorosilanes and TiCl₄ begin to etch fluoride powders, which tests only an order. Over 17 cases, the energy of an atom's whole removal from one flat face in r²SCAN+rVV10 put 28 of 38 like pairs (74%) in the measured order, where the mark was 75% and chance gives 50%. Those cases rest on seven slabs, and no other ligand or sort of surface was tested.", "A search with twice the effort and another seed led DFT to a form of one of the changed surfaces over 0.1 eV lower in 11 of 46 repeated cases (by up to 1.33 eV). Those repeats were made without any deeper search. On halides, slabs with 1.5 to 2.1 times the atoms changed 12 cases' energies by 0.076 eV on average (2.1% of their mean size), and by at most 0.22. VASP, on the same structures and where it found the same total moments, changed 26 cases' energies by 0.035 eV on average (1.3% of their mean size), and by at most 0.18. A finer k-mesh changed 24 cases' energies by 0.007 eV on average (0.2% of their mean size), and by at most 0.08.", "With two or more ligands on the atom, one search alone can miss a far lower form. ", "Molecules and crystals passed our check of the changes between like cases, against measured or tabulated enthalpies, which include the vibrations that these energies lack. r²SCAN+rVV10's mean errors, with their shares of the enthalpies' mean size, were 0.17 eV (5%) for 19 sublimations of halides, 0.10 eV (9%) for 13 gaseous dimers and adducts, 0.31 eV (33%) for 9 gas reactions that each exchange two to four F for Cl (half of it from InF₃ alone) and 0.33 eV (35%) for 4 reactions that form gaseous acetylacetonates. In the first two groups its values mostly lie above the enthalpies. On r²SCAN+rVV10's structures the four shares were 4, 8, 50 and 52% in HSE06-D3(BJ); 11, 10, 39 and 46% in rev-vdW-DF2; 43, 42, 41 and 53% in RPBE; 4, 5, 35 and 24% in ωB97M-V.", "Energies are electronic ones, extrapolated to no smearing, with no zero-point, thermal or entropy terms and no spin–orbit coupling. They hold for this slab and coverage, and the slab's size wasn't varied for this case.", "These are differences between minima. No barrier was calculated, nor any decomposition of the ligands, and each gas is the one written molecule, though some would condense or form larger ones."], "values": [{"quantity": "energy to take up the last ligand from its acid", "definition": "[the surface with 2 NMe₂ on its Ga atom and 2 F fewer] + HNMe₂ → [the surface with 3 NMe₂ on its Ga atom and 3 F fewer] + HF", "eV": {"r²SCAN+rVV10": 0.96, "HSE06-D3(BJ)": 0.84, "rev-vdW-DF2": 0.84, "RPBE": 1.21}, "agreement": "The 3 methods with dispersion agree on the sign, and span 0.12 eV, or 12% of r²SCAN+rVV10's value. RPBE, without dispersion, has the same sign as r²SCAN+rVV10."}, {"quantity": "energy for the atom to leave with its ligands", "definition": "[the surface with 3 NMe₂ on its Ga atom and 3 F fewer] → [the surface without its Ga atom and 3 F] + Ga(NMe₂)₃", "eV": {"r²SCAN+rVV10": 4.18, "HSE06-D3(BJ)": 3.7, "rev-vdW-DF2": 3.49, "RPBE": 1.04}, "agreement": "The 3 methods with dispersion agree on the sign, and span 0.69 eV, or 17% of r²SCAN+rVV10's value. RPBE, without dispersion, has the same sign as r²SCAN+rVV10."}, {"quantity": "energy for the atom to leave as its plain halide", "definition": "[the starting surface] → [the surface without its Ga atom and 3 F] + GaF₃", "eV": {"r²SCAN+rVV10": 3.0, "HSE06-D3(BJ)": 2.49, "rev-vdW-DF2": 2.16, "RPBE": 0.95, "ωB97M-V": 2.8}, "agreement": "The 4 methods with dispersion agree on the sign, and span 0.84 eV, or 28% of r²SCAN+rVV10's value. RPBE, without dispersion, has the same sign as r²SCAN+rVV10."}, {"quantity": "energy of the whole removal from this site", "definition": "[the starting surface] + 3 HNMe₂ → [the surface without its Ga atom and 3 F] + Ga(NMe₂)₃ + 3 HF", "eV": {"r²SCAN+rVV10": 4.51, "HSE06-D3(BJ)": 3.84, "rev-vdW-DF2": 3.53, "RPBE": 2.84, "ωB97M-V": 4.22}, "agreement": "The 4 methods with dispersion agree on the sign, and span 0.98 eV, or 22% of r²SCAN+rVV10's value. RPBE, without dispersion, has the same sign as r²SCAN+rVV10."}, {"quantity": "energy of the whole removal from the bulk crystal", "definition": "[one Ga atom's share of the bulk crystal] + 3 HNMe₂ → Ga(NMe₂)₃ + 3 HF", "eV": {"r²SCAN+rVV10": 4.43, "HSE06-D3(BJ)": 3.89, "rev-vdW-DF2": 3.59, "RPBE": 3.03, "ωB97M-V": 4.17}, "agreement": "The 4 methods with dispersion agree on the sign, and span 0.84 eV, or 19% of r²SCAN+rVV10's value. RPBE, without dispersion, has the same sign as r²SCAN+rVV10."}, {"quantity": "dimerisation energy of the product", "definition": "2 Ga(NMe₂)₃ → (Ga(NMe₂)₃)₂", "eV": {"r²SCAN+rVV10": -1.72, "HSE06-D3(BJ)": -1.63, "rev-vdW-DF2": -1.49, "RPBE": -0.44, "ωB97M-V": -1.75}, "agreement": "The 4 methods with dispersion agree on the sign, and span 0.26 eV, or 15% of r²SCAN+rVV10's value. RPBE, without dispersion, has the same sign as r²SCAN+rVV10."}, {"quantity": "energy to take up the last ligand from another reagent", "definition": "[the surface with 2 NMe₂ on its Ga atom and 2 F fewer] + Ga(NMe₂)₃ → [the surface with 3 NMe₂ on its Ga atom and 3 F fewer] + GaF(NMe₂)₂", "eV": {"r²SCAN+rVV10": 0.22, "HSE06-D3(BJ)": 0.15, "rev-vdW-DF2": 0.15, "RPBE": 0.3}, "agreement": "The 3 methods with dispersion agree on the sign, and span 0.07 eV, or 32% of r²SCAN+rVV10's value. RPBE, without dispersion, has the same sign as r²SCAN+rVV10."}, {"quantity": "energy of the whole removal from this site by that reagent", "definition": "[the starting surface] + 2 Ga(NMe₂)₃ → [the surface without its Ga atom and 3 F] + 3 GaF(NMe₂)₂", "eV": {"r²SCAN+rVV10": 2.3, "HSE06-D3(BJ)": 1.79, "rev-vdW-DF2": 1.45, "RPBE": 0.1, "ωB97M-V": 2.12}, "agreement": "The 4 methods with dispersion agree on the sign, and span 0.85 eV, or 37% of r²SCAN+rVV10's value. RPBE, without dispersion, has the same sign as r²SCAN+rVV10."}], "notes": ["In the search for the surface with 2 NMe₂ on its Ga atom and 2 F fewer, the learned potential met a form 0.44 eV below its own lowest, in which a ligand broke up or bonded to another atom than a metal's, and which DFT didn't calculate. That form was passed over, so the state may be metastable."], "states": {"about": "All of these are r²SCAN+rVV10's, unless a key names another method. An atom's number is its place in the cell, and a bonded neighbour is any atom within about 1.3 times the sum of the covalent radii. A slab's gap and edges are those of the whole thin slab at its k-points, surface states and underside included, so they aren't the material's own. Where a molecule has no bound empty level, its LUMO is a state of its box. The dipole is the whole cell's, and is positive where its positive end is on top. Numbers differ from state to state. Positions are those of the reacting atom, its ligands and their bonded neighbours, or of the atoms around a vacancy, with the vacuum along +z.", "each": [{"state": "the starting surface", "formula": "Ga₄₉F₁₄₇", "bonded_neighbours_Å": {"Ga193": "F195 1.72, F194 1.91, F196 1.93, F177 1.97, F184 1.98, F172 2.29"}, "bonds_that_tie_it_to_the_surface_Å": {"Ga193": [1.91, 1.93, 1.97, 1.98, 2.29]}, "bader_charges_e": {"Ga193": 2.18}, "gap_eV": {"r²SCAN+rVV10": 4.47, "HSE06-D3(BJ)": 6.02}, "band_edges_from_the_vacuum_eV": {"r²SCAN+rVV10": {"highest_filled": -10.18, "lowest_empty": -5.71}, "HSE06-D3(BJ)": {"highest_filled": -11.37, "lowest_empty": -5.35}}, "dipole_e_Å": 0.08, "positions_Å": "F172 0.56 9.53 14.96; F177 -1.67 8.30 16.71; F184 1.10 10.98 16.79; Ga193 -0.15 9.48 17.13; F194 -1.40 10.79 16.54; F195 -0.20 9.50 18.85; F196 1.08 8.05 16.71"}, {"state": "the surface with 2 NMe₂ on its Ga atom and 2 F fewer", "formula": "Ga₄₉C₄H₁₂N₂F₁₄₅", "other_starts_relaxed_by_dft_lie_higher_by_eV": [0.54, 0.73, 0.73], "bonded_neighbours_Å": {"Ga191": "F193 1.77, F192 2.00, F194 2.05, N204 2.04, N195 2.05"}, "bonds_that_tie_it_to_the_surface_Å": {"Ga191": [2.0, 2.05]}, "ligands'_bonds_to_metal_atoms_Å": ["NMe₂: N195–Ga15 1.96, N195–Ga191 2.05", "NMe₂: N204–Ga48 1.96, N204–Ga191 2.04"], "rise_from_its_starting_place_Å": 0.11, "bader_charges_e": {"Ga191": 1.97, "N195": -1.22, "N204": -1.22, "sum over the ligands": -0.72}, "gap_eV": {"r²SCAN+rVV10": 3.38, "HSE06-D3(BJ)": 4.48}, "dipole_e_Å": 1.01}, {"state": "the surface with 3 NMe₂ on its Ga atom and 3 F fewer", "formula": "Ga₄₉C₆H₁₈N₃F₁₄₄", "other_starts_relaxed_by_dft_lie_higher_by_eV": [0.0, 0.21, 0.75], "bonded_neighbours_Å": {"Ga191": "N212 1.84, N203 2.10, N194 2.11, F192 2.01, F193 2.06"}, "bonds_that_tie_it_to_the_surface_Å": {"Ga191": [2.01, 2.06]}, "ligands'_bonds_to_metal_atoms_Å": ["NMe₂: N194–Ga15 1.95, N194–Ga191 2.11", "NMe₂: N203–Ga48 1.95, N203–Ga191 2.10", "NMe₂: N212–Ga191 1.84"], "rise_from_its_starting_place_Å": 0.26, "bader_charges_e": {"Ga191": 1.86, "N194": -1.21, "N203": -1.21, "N212": -1.28, "sum over the ligands": -1.33}, "gap_eV": {"r²SCAN+rVV10": 0.78, "HSE06-D3(BJ)": 1.83}, "band_edges_from_the_vacuum_eV": {"r²SCAN+rVV10": {"highest_filled": -5.25, "lowest_empty": -4.47}, "HSE06-D3(BJ)": {"highest_filled": -5.93, "lowest_empty": -4.1}}, "dipole_e_Å": 1.44, "positions_Å": "Ga15 -2.24 7.74 15.16; Ga48 1.39 11.24 15.10; Ga191 -0.26 9.48 17.39; F192 -1.54 10.83 16.60; F193 1.07 8.05 16.76; N194 -1.87 8.16 17.02; C195 -3.07 8.72 17.70; C196 -1.51 6.92 17.78; H197 -2.82 8.97 18.73; H198 -3.86 7.96 17.72; H199 -3.44 9.60 17.20; H200 -1.25 7.21 18.80; H201 -0.67 6.40 17.32; H202 -2.37 6.25 17.82; N203 1.12 11.02 17.02; C204 0.64 12.28 17.64; C205 2.35 10.63 17.76; H206 -0.23 12.67 17.12; H207 1.43 13.02 17.63; H208 0.37 12.08 18.68; H209 2.77 9.70 17.38; H210 3.10 11.42 17.69; H211 2.08 10.50 18.81; N212 -0.23 9.47 19.23; C213 0.63 8.58 19.98; C214 -1.04 10.33 20.06; H215 0.05 7.92 20.65; H216 1.33 9.15 20.62; H217 1.22 7.95 19.32; H218 -1.70 9.75 20.73; H219 -1.68 10.98 19.46; H220 -0.42 10.97 20.71"}, {"state": "HNMe₂", "formula": "C₂H₇N", "bonded_neighbours_Å": {"H1": "N2 1.01"}, "bader_charges_e": {"H1": 0.34, "N2": -1.03}}, {"state": "HF", "formula": "HF", "bonded_neighbours_Å": {"H1": "F2 0.92"}, "bader_charges_e": {"H1": 0.72, "F2": -0.72}}, {"state": "the surface without its Ga atom and 3 F", "formula": "Ga₄₈F₁₄₄", "other_starts_relaxed_by_dft_lie_higher_by_eV": [0.28, 0.46], "bonded_neighbours_Å": {"F172": "Ga44 1.84, Ga48 1.94", "F184": "Ga48 1.74", "F177": "Ga15 1.74", "Ga44": "F173 1.83, F96 1.84, F172 1.84, F171 1.85, F175 1.85", "Ga29": "F78 1.83, F135 1.84, F116 1.84, F77 1.85, F97 1.85"}, "gap_eV": {"r²SCAN+rVV10": 4.49, "HSE06-D3(BJ)": 6.03}, "dipole_e_Å": 0.01, "positions_Å": "Ga29 -2.14 11.32 14.68; Ga44 1.17 7.77 14.68; F172 1.01 9.45 15.44; F177 -2.69 8.33 16.70; F184 1.10 11.87 16.70"}, {"state": "Ga(NMe₂)₃", "formula": "GaC₆H₁₈N₃", "bonded_neighbours_Å": {"Ga1": "N11 1.81, N20 1.81, N2 1.81"}, "bader_charges_e": {"Ga1": 1.65, "N2": -1.27, "N11": -1.27, "N20": -1.27}, "homo_lumo_gap_eV": {"r²SCAN+rVV10": 4.3, "HSE06-D3(BJ)": 4.83}, "positions_Å": "Ga1 9.45 8.94 9.60; N2 9.19 8.81 7.81; C3 7.89 8.68 7.21; C4 10.26 8.85 6.84; H5 7.10 8.69 7.97; H6 7.79 7.74 6.64; H7 7.68 9.50 6.50; H8 10.17 9.71 6.16; H9 10.27 7.95 6.22; H10 11.23 8.92 7.34; N11 8.25 8.21 10.75; C12 8.05 8.68 12.10; C13 7.39 7.11 10.40; H14 8.70 9.53 12.31; H15 8.27 7.90 12.84; H16 7.01 9.00 12.26; H17 6.32 7.38 10.45; H18 7.53 6.25 11.08; H19 7.59 6.76 9.38; N20 10.92 9.78 10.25; C21 11.50 9.49 11.54; C22 11.63 10.82 9.53; H23 11.48 10.37 12.20; H24 12.56 9.19 11.44; H25 10.97 8.68 12.03; H26 11.65 11.75 10.10; H27 11.13 11.03 8.57; H28 12.67 10.54 9.31"}, {"state": "GaF₃", "formula": "GaF₃", "bonded_neighbours_Å": {"Ga1": "F4 1.72, F2 1.72, F3 1.72"}, "bader_charges_e": {"Ga1": 2.07, "F4": -0.69}}, {"state": "(Ga(NMe₂)₃)₂", "formula": "Ga₂C₁₂H₃₆N₆", "other_starts_relaxed_by_dft_lie_higher_by_eV": [0.05], "bonded_neighbours_Å": {"Ga1": "N20 1.84, N11 1.86, N2 2.02, N48 2.02", "Ga29": "N39 1.85, N30 1.86, N48 2.02, N2 2.03"}, "bader_charges_e": {"Ga1": 1.71, "Ga29": 1.71, "N48": -1.24}}, {"state": "GaF(NMe₂)₂", "formula": "GaC₄H₁₂N₂F", "bonded_neighbours_Å": {"Ga1": "F2 1.76, N3 1.79, N12 1.79"}, "bader_charges_e": {"Ga1": 1.75, "F2": -0.75, "N12": -1.28}}]}, "run_times": ["r²SCAN+rVV10 relaxation in our DFT code, with the learned potential PET-MAD choosing the steps, 15 runs (192 to 220 atoms): 109 to 717 s each on 16 vCPUs (AMD EPYC, AMD EPYC 9755, Intel Xeon).", "r²SCAN+rVV10 single point in our DFT code, with a search for lower electronic states, 15 runs (192 to 220 atoms): 132 to 549 s each on 16 vCPUs (AMD EPYC, AMD EPYC 9755, Intel Xeon).", "search for low forms with the learned potential PET-MAD and D3(BJ), 10 runs (192 to 220 atoms): 2,551 to 5,739 s each on 16 vCPUs (AMD EPYC, Intel Xeon).", "rev-vdW-DF2 single point in our DFT code, with a search for lower electronic states, 5 runs (192 to 220 atoms): 103 to 254 s each on 16 vCPUs (AMD EPYC, Intel Xeon).", "RPBE single point in our DFT code, with a search for lower electronic states, 5 runs (192 to 220 atoms): 83 to 183 s each on 16 vCPUs (AMD EPYC, AMD EPYC 9755, Intel Xeon).", "HSE06-D3(BJ) single point in our DFT code, with a search for lower electronic states, 3 runs (192 to 196 atoms): 747 to 936 s each on 16 vCPUs (Intel Xeon).", "a run of our DFT code that needed more memory, 4 runs (56 to 196 atoms): 511 to 2,303 s each on 16 vCPUs (AMD EPYC, AMD EPYC 9755, Intel Xeon).", "ωB97M-V single point in our DFT code, with a search for lower electronic states, 3 runs (192 to 196 atoms): 1,040 to 5,273 s each on 32 vCPUs (AMD EPYC, Intel Xeon).", "HSE06-D3(BJ) single point in our DFT code, with a search for lower electronic states, 2 runs (212 to 220 atoms): 27 to 35 s each on one H100.", "ωB97M-V single point in our DFT code, with a search for lower electronic states (212 atoms): 72 s on one H100.", "search for a molecule's low forms with the learned potential OrbMol-v2, 6 runs (2 to 55 atoms): 16 to 737 s each on 8 vCPUs (AMD EPYC, Intel Xeon).", "r²SCAN+rVV10 relaxation of a molecule in our DFT code, with the learned potential OrbMol-v2 choosing the steps, 7 runs (2 to 56 atoms): 12 to 121 s each on 16 vCPUs (AMD EPYC, Intel Xeon).", "r²SCAN+rVV10 single point of a molecule in our DFT code, with a search for lower electronic states, 3 runs (2 to 10 atoms): 29 to 39 s each on 8 vCPUs (AMD EPYC).", "rev-vdW-DF2 single point of a molecule in our DFT code, with a search for lower electronic states, 3 runs (2 to 10 atoms): 18 to 26 s each on 8 vCPUs (AMD EPYC).", "RPBE single point of a molecule in our DFT code, with a search for lower electronic states, 3 runs (2 to 10 atoms): 9 to 13 s each on 8 vCPUs (AMD EPYC).", "HSE06-D3(BJ) single point of a molecule in our DFT code, with a search for lower electronic states, 3 runs (2 to 10 atoms): 19 to 29 s each on 8 vCPUs (AMD EPYC).", "ωB97M-V single point of a molecule in our DFT code, with a search for lower electronic states, 3 runs (2 to 10 atoms): 61 to 83 s each on 8 vCPUs (AMD EPYC).", "r²SCAN+rVV10 single point of a molecule in our DFT code, with a search for lower electronic states, 4 runs (20 to 56 atoms): 36 to 142 s each on 16 vCPUs (AMD EPYC, Intel Xeon).", "rev-vdW-DF2 single point of a molecule in our DFT code, with a search for lower electronic states, 3 runs (20 to 56 atoms): 24 to 52 s each on 16 vCPUs (AMD EPYC, Intel Xeon).", "RPBE single point of a molecule in our DFT code, with a search for lower electronic states, 3 runs (20 to 56 atoms): 15 to 60 s each on 16 vCPUs (AMD EPYC, AMD EPYC 9755).", "HSE06-D3(BJ) single point of a molecule in our DFT code, with a search for lower electronic states, 2 runs (20 to 28 atoms): 13 to 15 s each on one H200.", "ωB97M-V single point of a molecule in our DFT code, with a search for lower electronic states, 2 runs (20 to 28 atoms): 17 to 29 s each on one H200.", "HSE06-D3(BJ) single point of a molecule in our DFT code, with a search for lower electronic states (56 atoms): 196 s on 16 vCPUs (Intel Xeon).", "ωB97M-V single point of a molecule in our DFT code, with a search for lower electronic states (56 atoms): 394 s on 32 vCPUs (Intel Xeon).", "r²SCAN+rVV10 single point of the bulk crystal in our DFT code, with a search for lower electronic states (8 atoms): 5 s on 16 vCPUs (AMD EPYC).", "rev-vdW-DF2 single point of the bulk crystal in our DFT code, with a search for lower electronic states (8 atoms): 5 s on 16 vCPUs (AMD EPYC).", "RPBE single point of the bulk crystal in our DFT code, with a search for lower electronic states (8 atoms): 4 s on 16 vCPUs (AMD EPYC).", "HSE06-D3(BJ) single point of the bulk crystal in our DFT code, with a search for lower electronic states (8 atoms): 56 s on 16 vCPUs (AMD EPYC).", "ωB97M-V single point of the bulk crystal in our DFT code, with a search for lower electronic states (8 atoms): 18 s on one H200."]}